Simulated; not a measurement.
{"formula": "UZr4N5", "space_group": "I4/m", "property": "band gap", "method": {"name": "HSE06, without phonons or spin–orbit coupling", "program": "dft", "known_error": "In our tests HSE06 left no gap in two magnets that are measured to have one of about 1 eV or more."}, "notes": ["The calculation keeps the crystal's symmetry, so it could miss a gap that needs orbitals or charges to order, or atoms to pair.", "The remaining notes are on the crystal's structure and ground state.", "A partly filled 5f shell has several states in r²SCAN, and a calculation can end in one that is up to 0.1 eV per atom above the lowest, with another gap and another ranking of the magnetic orders. In our tests, r²SCAN's volumes for metals with moments on uranium ran from 4% too small to 7% too large. In our tests against measurement, r²SCAN bound U₂N₃ too strongly, by 0.12 to 0.15 eV per atom, though it had UN's formation energy right.", "Spin–orbit coupling, which is left out, splits the 5f bands of uranium, and DFT can miss strong correlation in them, so the real states at the Fermi level may be quite different."], "caution": "The crystal's structure or ground state is in some doubt; see the notes after the results.", "values": {"band_gap_eV": 0.0, "sizes_of_the_largest_moments_within_atomic_spheres_μB": {"U": 1.16}}, "structure": {"cell": {"a": 7.32, "c": 4.668}, "sites": [["U", "2a", 0, 0, 0], ["Zr", "8h", 0.1986, 0.4064, 0], ["N", "2b", 0, 0, 0.5], ["N", "8h", 0.1004, 0.7021, 0]], "relaxed_in": "r²SCAN", "starting_structure": "a calculated one from the Alexandria database"}, "ground_state": {"method": "r²SCAN", "program": "dft", "energy_above_hull_meV_per_atom": 27, "band_gap_eV": 0.0, "magnetic_order": "antiferromagnetic", "kind_of_order_is_decided_in_this_method": false}, "notes_on_the_results": {"notes": ["The remaining notes are on the crystal's structure and ground state.", "The ground state's moments on uranium are the spins alone, without the orbital moments that spin–orbit coupling brings. The real moments on uranium, and their order, may be quite different, and in many such metals they vanish.", "The magnetic order is undecided, since the lowest states are too close to rank with confidence. DFT often gives a metal weak moments that the real one lacks, so this one's may not be real."]}, "run_times": {"this_property": ["HSE06 single point with band energies (20 atoms, 54 k-points, bands at 10 k-points, spin-polarised): 19 min on 16 vCPUs (AMD EPYC).", "PBEsol+U single point, 3 runs (20 atoms, 12 k-points, spin-polarised): 19 to 35 s each on 4 vCPUs (Intel Xeon), summing to 77 s.", "PBEsol+U search for the lowest filling of the orbitals (20 atoms, 12 k-points, spin-polarised, light settings): 2.8 min on 4 vCPUs (Intel Xeon 6975P-C).", "HSE06 single point, with its SCF unconverged, 2 runs (20 atoms, 54 k-points, spin-polarised): 2.0 to 2.4 min each on 16 vCPUs (AMD EPYC).", "Together these used 6.4 vCPU-hours."]}}